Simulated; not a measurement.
{"formula": "La4FeGa3O12", "space_group": "P-1", "property": "magnetic ordering temperature, exchange couplings and magnons", "method": {"name": "r²SCAN+U (U = 2.5 eV on Fe) fit to collinear orders' energies, with a classical Monte Carlo", "program": "The DFT code and UppASD 6.0.2", "known_error": "On oxides and fluorides with a U it was mostly too low, and came within a quarter of the measured ordering temperature for 7 of 9 in our first test but only 1 of 11 in a second, where it gave 0.1 to 2 times the measured one, and it was far too high for a ferromagnetic iodide."}, "notes": ["The couplings are from the energies of collinear orders, with the relaxed crystal held. 14 runs were made, in cells of up to 40 atoms. The k-meshes have 16 to 27 points.", "The Curie–Weiss temperature is much rougher than an ordering temperature, and can have the wrong sign where couplings compete.", "A coupling's neighbours are the number of such pairs that an atom of its first site has, on average.", "With the same couplings, quantum spins S would have mean-field and Curie–Weiss temperatures (S + 1)/S times as large as these classical ones.", "With a U the couplings and magnons may still be too strong. Classical spins order too low, which can hide that in the temperature.", "The remaining notes are on the crystal's structure and ground state.", "In our tests on oxides, the gap in r²SCAN with a U missed measured ones by 0.5 eV on average, and was about as often too wide as too narrow.", "r²SCAN+U can choose the wrong magnetic order, or give one to a crystal that really has none."], "caution": "Some of these results are doubtful; see the notes after them.", "values": {"neel_temperature_K": 19, "mean_field_temperature_K": 46, "curie_weiss_temperature_K": -46, "model_keeps_the_order": true, "magnon_bandwidth_meV": 4.7, "fastest_magnon_speed_km_per_s": 3.1, "mean_spins_with_what_they_induce_μB": {"Fe": 5.0}, "chief_couplings": [{"pair": "Fe–Fe", "distance_Å": 5.53, "neighbours": 2, "spins": "opposed", "J_meV": -3.58}, {"pair": "Fe–Fe", "distance_Å": 5.53, "neighbours": 2, "spins": "opposed", "J_meV": -2.32}]}, "structure": {"cell": {"a": 5.534, "b": 5.525, "c": 7.81, "alpha": 90.03, "beta": 89.97, "gamma": 89.99}, "sites": [["La", "2i", 0.0063, 0.476, 0.2511], ["La", "2i", 0.4947, 0.9754, 0.2509], ["Fe", "1a", 0, 0, 0], ["Ga", "1b", 0, 0, 0.5], ["Ga", "1e", 0.5, 0.5, 0], ["Ga", "1h", 0.5, 0.5, 0.5], ["O", "2i", 0.0706, 0.9893, 0.747], ["O", "2i", 0.223, 0.7174, 0.038], ["O", "2i", 0.2258, 0.7247, 0.4613], ["O", "2i", 0.2749, 0.225, 0.4615], ["O", "2i", 0.2826, 0.2217, 0.0378], ["O", "2i", 0.4276, 0.4893, 0.749]], "relaxed_in": "r²SCAN+U (U = 2.5 eV on Fe)", "starting_structure": "a calculated one from the Materials Project"}, "ground_state": {"method": "r²SCAN+U", "program": "dft", "energy_above_hull_meV_per_atom": 6, "magnetic_order": "antiferromagnetic"}, "notes_on_the_results": {"notes": ["They are fitted to E = −Σ J e·e over pairs of unit vectors, so a positive J favours parallel spins. There are 4 couplings, out to 7.8 Å, which take in those of longer bonds. Of the couplings, 2 are too small to tell from none, and taken as none. The fit has no separate term for one bond within that reach, at 7.82 Å, so its coupling is either missing or taken in by others. The fit misses the energies by 0.08 meV per spin, where those energies span 12 meV per spin.", "All of one atom's couplings add up to: Fe +11.8 meV. In such a sum each counts as positive where it favours this order. In the model, parallel spins lie 12 meV per spin above this order, with the structure held.", "In the model this order is stable against every small turn, so no spiral, canting or other order lies lower.", "In one direction its order has next to no stiffness, since its layers or chains are hardly coupled or since couplings cancel, and a lone layer or chain of such spins never quite orders. So the Monte Carlo's figure is only an estimate: the temperature at which the order spreads across the finite sample that was simulated, or across one of its layers. Whether and where the real crystal orders would depend on its anisotropy and on quantum fluctuations, which are left out.", "The magnons are from linear spin-wave theory without anisotropy. The long waves' speed in the slowest direction couldn't be settled."]}, "run_times": {"this_property": ["r²SCAN+U single point, 14 runs (40 atoms, spin-polarised): from 8 s (16 k-points) to 17 s (3×3×3 k-mesh) on 16 vCPUs (AMD EPYC), summing to 2.8 min.", "UppASD, classical Heisenberg Monte Carlo temperature scan with the model's ground state and spin waves (2 spins and 4 couplings per cell, supercells of some thousands of spins): 36 s on 16 vCPUs (Intel Xeon).", "Together these used 54 vCPU-minutes."]}}